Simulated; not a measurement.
{"formula": "NbV3O10", "space_group": "P-4m2", "property": "second-order optical susceptibility", "method": {"name": "r²SCAN perturbation theory to third order, for the electrons at low frequency with the ions held, on the structure from r²SCAN+rVV10", "program": "The DFT code, with our own scripts for the figures over directions", "known_error": "In our tests on 17 crystals with gaps over 1.5 eV in r²SCAN, a main entry was typically 15% from the one measured with infrared light and at worst 3 times it, in NaNO₂, and small entries were far rougher."}, "notes": ["The response has local fields but no excitons, and keeps r²SCAN's own gap, which is about 1.5 eV on its k-mesh, though a mesh can miss the band edges.", "d is half of χ⁽²⁾, in Voigt's notation with x, y and z along a, b and c. Symmetry, and Kleinman's at low frequency, gives the entries that aren't listed, and all change sign in the inverted crystal.", "A powder's d is Kurtz and Perry's root mean square over orientations, which ignores phase matching. The largest d is a size, without its sign.", "Miller's ratio is the powder's d over the cube of the mean linear susceptibility.", "The remaining notes are on the crystal's structure and ground state.", "The gap in r²SCAN+rVV10 is typically 20 to 30% too narrow, by our tests."], "caution": "Some of these results are doubtful; see the notes after them.", "values": {"powder_d_pm_per_V": 0.34, "largest_d_with_pump_and_harmonic_polarised_alike_pm_per_V": 0.47, "light_polarised_for_that_d": "at θ = 55° from z and φ = 0° from x", "d_pm_per_V": {"d31": -0.41}, "refractive_indices_for_light_polarised": {"across c": 2.489, "along c": 1.858}, "miller_ratio_pm_per_V": 0.004}, "structure": {"cell": {"a": 6.606, "c": 4.111}, "sites": [["Nb", "1a", 0, 0, 0], ["V", "1b", 0.5, 0.5, 0], ["V", "2g", 0, 0.5, 0.1527], ["O", "2g", 0, 0.5, 0.7663], ["O", "4j", 0.2278, 0, 0.7417], ["O", "4k", 0.2836, 0.5, 0.2299]], "relaxed_in": "r²SCAN+rVV10", "starting_structure": "a calculated one from the Materials Project"}, "ground_state": {"method": "r²SCAN+rVV10", "program": "dft", "energy_above_hull_meV_per_atom": 98, "magnetic_order": "none"}, "notes_on_the_results": {"notes": ["A vibration at Γ is imaginary, at 50i cm⁻¹, so in r²SCAN+rVV10 the crystal would distort, unless zero-point motion or heat holds it. The values are for the structure as it stands."]}, "run_times": {"this_property": ["r²SCAN DFPT Raman tensors and χ⁽²⁾ with their ground state (14 atoms, 96 k-points, further k-points of its own for the field's response): 76 s on 16 vCPUs (AMD EPYC)."]}}